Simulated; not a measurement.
{"series": "Loss of a proton from M(I) with 1 × malonate, at a net charge of 0", "what_changes": "the element M", "about": "These values are gathered from the members' own records, and the series may have further members that aren't given here. A pair of members is compared in the methods that have both. The methods disagree on it if two put it in opposite orders, each by more than any stated margin, and it's otherwise too close to tell if one is within that margin. Signs are counted likewise. A percentage is null where the mean size is within the margin. Agreement between methods doesn't show that they're right.", "quantities": [{"quantity": "pKa, with 12 outer waters", "methods_and_checks": ["Single points in def2-TZVPD and SMD water, with any CCSD(T) in a local approximation (DLPNO) and near its basis limit, on B3LYP-D4's structures and vibrations of the lowest forms that a learned potential proposed, at 25 °C. Any CCSD(T) has ωB97M-V's outer waters. All methods share their arrangements, which scatter by about 6 kJ/mol a solute, so small differences between members may be chance. Against 183 pKa values of complexes and oxoacids that were measured, or follow from measured constants, ωB97M-V's values with 12 outer waters were 1.6 powers of ten off on average (26% of their mean size), with a mean error of −0.3. The other methods' average misses were: PBE0-D3(BJ) 2.2, r²SCAN-D4 2.6, CCSD(T) 2.1 (on 81). Between like-charged cases that differ only in the ion or the ligand, the 1548 changes were off by 55% of their measured mean size, and 90% of the 1221 of a power of ten or more had the right sign. Within one oxidation state, the 563 changes were off by 80% of their measured mean size, and 85% of the 362 of a power of ten or more had the right sign. The check of ωB97M-V, whose marks were 2 powers of ten, 50% and 85%, was missed. "], "members": [{"member": "Cu", "note": "[Cu(C₃H₃O₄)(H₂O)₂] ⇌ [Cu(C₃H₂O₄)(H₂O)₂]⁻ + H⁺.", "ωB97M-V": 1.9, "PBE0-D3(BJ)": 1.9, "r²SCAN-D4": 0.3, "CCSD(T)": 2.4}, {"member": "Ag", "note": "[Ag(C₃H₃O₄)(H₂O)₃] ⇌ [Ag(C₃H₂O₄)(H₂O)]⁻ + 2 H₂O + H⁺.", "ωB97M-V": 3.1, "PBE0-D3(BJ)": 0.1, "r²SCAN-D4": 0.9}, {"member": "Au", "note": "[Au(C₃H₃O₄)(H₂O)] ⇌ [Au(C₃H₃O₄)(OH)]⁻ + H⁺.", "ωB97M-V": 5.7, "PBE0-D3(BJ)": 4.9, "r²SCAN-D4": 3.7, "CCSD(T)": 5.2}], "agreement": {"margin": 0.5, "all methods": {"on_each_member's_sign": {"agree": 1, "disagree": 0, "too_close_to_tell": 2}, "on_each_pair's_order": {"agree": 2, "disagree": 1}}, "PBE0-D3(BJ) against ωB97M-V": {"on_each_member's_sign": {"agree": 2, "disagree": 0, "too_close_to_tell": 1}, "on_each_pair's_order": {"agree": 2, "disagree": 1}, "mean_difference": -1.27, "mean_absolute_difference_as_percent_of_the_mean_size": 35.5, "mean_absolute_difference_in_changes_between_members_as_percent_of_their_mean_size": 78.9}, "r²SCAN-D4 against ωB97M-V": {"on_each_member's_sign": {"agree": 2, "disagree": 0, "too_close_to_tell": 1}, "on_each_pair's_order": {"agree": 3, "disagree": 0}, "mean_difference": -1.93, "mean_absolute_difference_as_percent_of_the_mean_size": 54.2, "mean_absolute_difference_in_changes_between_members_as_percent_of_their_mean_size": 15.8}, "CCSD(T) against ωB97M-V": {"on_each_member's_sign": {"agree": 2, "disagree": 0}, "on_each_pair's_order": {"agree": 1, "disagree": 0}, "mean_difference": 0.0, "mean_absolute_difference_as_percent_of_the_mean_size": 13.2, "mean_absolute_difference_in_changes_between_members_as_percent_of_their_mean_size": 26.3}}}, {"quantity": "pKa, with no outer waters", "methods_and_checks": ["Single points in def2-TZVPD and SMD water, with any CCSD(T) in a local approximation (DLPNO) and near its basis limit, on B3LYP-D4's structures and vibrations of the lowest forms that a learned potential proposed, at 25 °C. Each species' form was chosen by ωB97M-V, allowing for outer waters, and so needn't be its lowest without them, or in another method. Against 184 pKa values of complexes and oxoacids that were measured, or follow from measured constants, ωB97M-V's values with no outer waters were 3.7 powers of ten off on average (61% of their mean size), with a mean error of −1.6. The other methods' average misses were: PBE0-D3(BJ) 3.7, r²SCAN-D4 3.6, LC-ωPBE-D3(BJ) 3.8, CCSD(T) 4.3 (on 98). Between like-charged cases that differ only in the ion or the ligand, the 1583 changes were off by 91% of their measured mean size, and 87% of the 1256 of a power of ten or more had the right sign. Within one oxidation state, the 564 changes were off by 118% of their measured mean size, and 85% of the 363 of a power of ten or more had the right sign. The check of ωB97M-V, whose marks were 2 powers of ten, 50% and 85%, was missed. "], "members": [{"member": "Cu", "note": "[Cu(C₃H₃O₄)(H₂O)₂] ⇌ [Cu(C₃H₂O₄)(H₂O)₂]⁻ + H⁺.", "ωB97M-V": 7.1, "PBE0-D3(BJ)": 10.6, "r²SCAN-D4": 8.9, "LC-ωPBE-D3(BJ)": 10.1, "CCSD(T)": 9.2}, {"member": "Ag", "note": "[Ag(C₃H₃O₄)(H₂O)₂] ⇌ [Ag(C₃H₂O₄)(H₂O)₂]⁻ + H⁺.", "ωB97M-V": 7.1, "PBE0-D3(BJ)": 10.6, "r²SCAN-D4": 9.0, "LC-ωPBE-D3(BJ)": 10.3, "CCSD(T)": 9.8}, {"member": "Au", "note": "[Au(C₃H₃O₄)(H₂O)] ⇌ [Au(C₃H₃O₄)(OH)]⁻ + H⁺.", "ωB97M-V": 3.8, "PBE0-D3(BJ)": 5.1, "r²SCAN-D4": 3.2, "LC-ωPBE-D3(BJ)": 6.2, "CCSD(T)": 5.0}], "agreement": {"margin": 0.5, "all methods": {"on_each_member's_sign": {"agree": 3, "disagree": 0}, "on_each_pair's_order": {"agree": 2, "disagree": 0, "too_close_to_tell": 1}}, "PBE0-D3(BJ) against ωB97M-V": {"on_each_member's_sign": {"agree": 3, "disagree": 0}, "on_each_pair's_order": {"agree": 2, "disagree": 0, "too_close_to_tell": 1}, "mean_difference": 2.77, "mean_absolute_difference_as_percent_of_the_mean_size": 46.1, "mean_absolute_difference_in_changes_between_members_as_percent_of_their_mean_size": 66.7}, "r²SCAN-D4 against ωB97M-V": {"on_each_member's_sign": {"agree": 3, "disagree": 0}, "on_each_pair's_order": {"agree": 2, "disagree": 0, "too_close_to_tell": 1}, "mean_difference": 1.03, "mean_absolute_difference_as_percent_of_the_mean_size": 23.9, "mean_absolute_difference_in_changes_between_members_as_percent_of_their_mean_size": 75.8}, "LC-ωPBE-D3(BJ) against ωB97M-V": {"on_each_member's_sign": {"agree": 3, "disagree": 0}, "on_each_pair's_order": {"agree": 2, "disagree": 0, "too_close_to_tell": 1}, "mean_difference": 2.87, "mean_absolute_difference_as_percent_of_the_mean_size": 47.8, "mean_absolute_difference_in_changes_between_members_as_percent_of_their_mean_size": 24.2}, "CCSD(T) against ωB97M-V": {"on_each_member's_sign": {"agree": 3, "disagree": 0}, "on_each_pair's_order": {"agree": 2, "disagree": 0, "too_close_to_tell": 1}, "mean_difference": 2.0, "mean_absolute_difference_as_percent_of_the_mean_size": 33.3, "mean_absolute_difference_in_changes_between_members_as_percent_of_their_mean_size": 45.5}}}]}